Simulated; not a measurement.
{"formula": "NiP2", "space_group": "C2/c", "property": "relaxed structure and ground state", "method": {"name": "revPBE+D3", "program": "dft", "in_general": "The crystal is relaxed with density functional theory in a plane-wave PAW code, using revPBE+D3, with spin. That is revPBE, a GGA functional, with the D3(BJ) correction for dispersion forces. DFT starts from a learned potential's guess (PET-MAD or PET-OMat) where that lies near the starting structure, and from the starting structure too where the guess goes far. A few collinear magnetic orders are tried wherever a moment survives, and the relaxation keeps the starting symmetry unless such an order lowers it. All this is at 0 K, for perfectly ordered crystals, without zero-point energy, spin–orbit coupling or a Hubbard U."}, "caution": "Some of these results are doubtful; see the notes after them.", "structure": {"cell": {"a": 6.131, "b": 5.564, "c": 5.569, "beta": 120.18}, "sites": [["Ni", "4c", 0.25, 0.25, 0], ["P", "8f", 0.2066, 0.1135, 0.339]], "relaxed_in": "revPBE+D3", "starting_structure": "a measured one from the Crystallography Open Database", "before_relaxation": {"space_group": "C2/c", "cell": {"a": 6.352, "b": 5.604, "c": 5.621, "beta": 119.62}, "sites": [["Ni", "4c", 0.25, 0.25, 0], ["P", "8f", 0.1995, 0.1153, 0.3361]]}}, "values": {"volume_Å3_per_atom": 13.68, "density_g_per_cm3": 4.88, "formation_energy_eV_per_atom": -0.458, "band_gap_eV": 0.08, "least_direct_gap_eV": 0.08, "magnetic_order": "none"}, "measured": ["Measured at an unlisted temperature: a = 6.352 Å, b = 5.604 Å, c = 5.621 Å and β = 119.62° (Kristallografiya 45, 974, 2000; COD 1526196). The relaxed volume is 5.6% smaller. In the measured cell, the relaxed fractional coordinates put every atom within 0.05 Å of its measured place."], "notes_on_the_results": {"notes": ["Relaxed NiP₂: space group C2/c, 6 atoms in the primitive cell, 13.68 Å³ per atom, 4.88 g/cm³", "Neighbours: Ni has 6 P (4 at 2.17 and 2 at 3.08 Å) and 2 Ni at 2.93 Å [NiP₄ square; 2 more P at 3.19 Å]. P has 3 Ni (2 at 2.17 and 1 at 3.08 Å) and 2 P at 2.20 and 2.21 Å.", "Formation energy: −0.458 eV per atom, from ferromagnetic fcc Ni (space group Fm-3m) and black P (space group Cmce; measured enthalpies start from red P or else from white P, which lies higher).", "D3's coefficients for Ni aren't steady in this crystal. As its lengths go from 85% to 102%, their change moves D3's energy by 41 meV per atom, by the program s-dftd3. In our tests of HSE06+D3, crystals in which it moved by over 8 meV per atom typically came out 2% larger in volume than in r²SCAN+rVV10, and others 3% smaller. So this cell and its energy may be false.", "Magnetism: no moments survive from a start with parallel spins.", "Band gap (revPBE+D3): 0.08 eV, direct, at a point near k = (0.45, 0, −0.47). The valence bands are as high at a point near k = (0.45, 0.16, −0.47), to within 0.01 eV. Here k is in the reciprocal axes of the conventional cell."], "on_the_method": {"caveats": ["D3's coefficients for Ni aren't steady in this crystal. As its lengths go from 85% to 102%, their change moves D3's energy by 41 meV per atom, by the program s-dftd3. In our tests of HSE06+D3, crystals in which it moved by over 8 meV per atom typically came out 2% larger in volume than in r²SCAN+rVV10, and others 3% smaller. So this cell and its energy may be false.", "D3's coefficients change steeply with this crystal's size, which may have given it a false cell, energy, modulus or magnetic order."]}}, "run_times": {"this_calculation": ["revPBE+D3 single point, 5 runs (6 atoms): from 4 s (144 k-points, spin-polarised, light settings) to 7 s (504 k-points) on 4 vCPUs (Intel Xeon), summing to 29 s.", "revPBE+D3 relaxation, 2 runs (6 atoms): 7 s (243 k-points, 3 steps) and 10 s (216 k-points, 7 steps) on 4 vCPUs (Intel Xeon).", "revPBE+D3 single point with band energies, 6 runs (6 atoms, 288 k-points): from 5 s (bands at 30 k-points) to 8 s (bands at 100 k-points) on 4 vCPUs (Intel Xeon), summing to 42 s.", "s-dftd3, D3 dispersion energies at several volumes (6 atoms): 1 s on 4 vCPUs (AMD EPYC).", "Together these used 5.9 vCPU-minutes."]}}